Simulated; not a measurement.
{"formula": "Pd12CuAu3", "space_group": "P4/mmm", "property": "Mössbauer parameters", "of": {"nucleus": "197Au"}, "method": {"name": "r²SCAN", "program": "dft", "known_error": "Those of linear gold(I) were 11 to 38% too small, and those of square-planar gold(III) up to 1.9 mm/s off, most of all where the measured one is near zero. These runs use the DFT code's usual PAW data, as the ground state did."}, "notes": ["The hyperfine field rests on the calculated magnetic order, leaves out its orbital and dipolar parts, which can be as large, and isn't given as a value. It has hardly been tested at this nucleus, and may be several times off.", "Spin–orbit coupling is left out, which can move the gradients at and beside Au. In our tests it moved some heavy elements' by next to nothing, and Bi's in Bi₂Se₃ by over half.", "The gradients are those of the magnetic state, whose order, uneven filling of the orbitals or slight distortion can give a site a gradient or an asymmetry that the structure's symmetry forbids."], "caution": "Some of these results are doubtful; see the notes after them.", "values": {"sites": {"Au1": {"isomer_shift_mm_per_s": null, "quadrupole_splitting_mm_per_s": -0.01, "contact_hyperfine_field_T": null}, "Au2": {"isomer_shift_mm_per_s": null, "quadrupole_splitting_mm_per_s": 0.03, "Vzz_1e21_V_per_m2": 0.26, "asymmetry": 0, "Vzz_axis": "along c", "contact_hyperfine_field_T": null}}}, "structure": {"cell": {"a": 3.937, "c": 15.696}, "sites": [["Pd", "1a", 0, 0, 0], ["Pd", "1b", 0, 0, 0.5], ["Pd", "2g", 0, 0, 0.2445], ["Pd", "4i", 0, 0.5, 0.1171], ["Pd", "4i", 0, 0.5, 0.3724], ["Cu", "1c", 0.5, 0.5, 0], ["Au", "1d", 0.5, 0.5, 0.5], ["Au", "2h", 0.5, 0.5, 0.245]], "relaxed_in": "r²SCAN", "starting_structure": "a calculated one from the Alexandria database"}, "ground_state": {"method": "r²SCAN", "program": "dft", "energy_above_hull_meV_per_atom": 1, "magnetic_order": "ferromagnetic", "kind_of_order_is_decided_in_this_method": false}, "notes_on_the_results": {"notes": ["The parameters are for atoms at rest. Velocities are for the γ ray of 77.3 keV. The splitting has the sign of eQVzz, for the ground level's tabulated quadrupole moment Q of +547 mb (Stone, IAEA, INDC(NDS)-0833, 2021). A site's number counts its element's sites in the structure's order.", "At Au1 the isomer shift comes out as +0.97 mm/s.", "At Au1, a coarser mesh of k-points changes the quadrupole splitting by 0.01 mm/s.", "So its gradient, in 10²¹ V/m², isn't given as a value: Vzz = −0.074 along c and η = 0.", "At Au1 the calculation gives a contact hyperfine field of −3.1 T, counted as positive along the crystal's net spin moment.", "At Au2 the isomer shift comes out as +0.96 mm/s.", "At Au2 the calculation gives a contact hyperfine field of −1.0 T, counted as positive along the crystal's net spin moment.", "By Löwdin's projections in the DFT code, Au1's d orbitals hold 9.72 electrons, and dxy + dx²−y² − (dxz + dyz)/2 − dz² is 0.00, with z along the axis of Vzz; Au2's d orbitals hold 9.72 electrons, and dxy + dx²−y² − (dxz + dyz)/2 − dz² is 0.00, with z along the axis of Vzz. These counts move charge from anions to cations, so they compare only between sites with like neighbours, and to about 0.03 electron. A positive imbalance makes Vzz more positive, but uneven p orbitals, which aren't counted, often outweigh it.", "The isomer shift is against a source in Pt, from the density at the nucleus by a straight line that is fitted to the measured shifts of 12 sites. It misses those by nearly a fifth of their range, so the shift isn't given as a value.", "The remaining notes are on the crystal's structure and ground state.", "The magnetic order is undecided, since the lowest states are too close to rank with confidence. DFT often gives a metal weak moments that the real one lacks, so this one's may not be real."]}, "run_times": {"this_property": ["r²SCAN single point with electric field gradients (16 atoms, 768 k-points, spin-polarised): 2.3 min on 16 vCPUs (Intel Xeon).", "r²SCAN single point with electric field gradients on a coarser k-mesh as a check (16 atoms, 392 k-points, spin-polarised): 2.8 min on 4 vCPUs (Intel Xeon).", "r²SCAN single point (16 atoms, 864 k-points, spin-polarised): 86 s on 16 vCPUs (Intel Xeon).", "Together these used 71 vCPU-minutes."]}}